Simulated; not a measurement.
{"formula": "Pd2SnO6", "space_group": "C2/m", "property": "infrared spectrum", "method": {"name": "r²SCAN+rVV10, from the harmonic vibrations at Γ and the Born charges, with the response to a field in r²SCAN", "program": "dft", "known_error": "In our tests of r²SCAN on 200 measured infrared and Raman lines of 41 crystals, half of the frequencies were within 1.6% and nine in ten within 7%, soft ones worst, but no intensity was compared with a measurement."}, "notes": ["By symmetry, the optical modes are 8Ag + 4Bg, seen in Raman spectra alone; and 4Au + 8Bu, seen in infrared spectra alone.", "Only a few kinds of bond are examined in naming a mode's motion, so it may also stretch others.", "The lines are at their harmonic, transverse frequencies. Stability away from Γ wasn't calculated. Intensities are areas, averaged over directions and for a mole of the formula as it's written. A relative one has the largest as 100, and is null where symmetry forbids the line. Brackets give the direction of the field that is absorbed. Only the main shares of the kinetic energy are given.", "The values leave out spin–orbit coupling.", "The remaining notes are on the crystal's structure and ground state.", "The gap of an oxide of Zn, Cd, In or tetravalent Sn in r²SCAN+rVV10 is often half the real one."], "values": {"infrared_active_lines": 12, "strongest_line_cm-1": 511, "its_intensity_km_per_mol": 2111, "total_intensity_km_per_mol": 5623, "highest_polar_longitudinal_frequency_cm-1": 634, "lines": [{"frequency_cm-1": 81, "symmetry": "Bu (⊥ b)", "relative_intensity": 0, "raman_active": false, "kinetic_energy": "Sn 56%, Pd 26%, O 18%"}, {"frequency_cm-1": 132, "symmetry": "Ag", "relative_intensity": null, "raman_active": true, "kinetic_energy": "Pd 78%, O 22%"}, {"frequency_cm-1": 158, "symmetry": "Au (∥ b)", "relative_intensity": 2, "raman_active": false, "kinetic_energy": "Sn 60%, Pd 27%"}, {"frequency_cm-1": 189, "symmetry": "Bg", "relative_intensity": null, "raman_active": true, "kinetic_energy": "Pd 82%, O 18%"}, {"frequency_cm-1": 246, "symmetry": "Bu (⊥ b)", "relative_intensity": 8, "raman_active": false, "kinetic_energy": "Sn 60%, Pd 23%, O 17%"}, {"frequency_cm-1": 267, "symmetry": "Ag", "relative_intensity": null, "raman_active": true, "kinetic_energy": "Pd 74%, O 26%"}, {"frequency_cm-1": 421, "symmetry": "Bu (⊥ b)", "relative_intensity": 7, "raman_active": false, "kinetic_energy": "O 86%", "motion": "stretches Sn–O"}, {"frequency_cm-1": 464, "symmetry": "Bg", "relative_intensity": null, "raman_active": true, "kinetic_energy": "O 95%", "motion": "stretches Sn–O"}, {"frequency_cm-1": 483, "symmetry": "Au (∥ b)", "relative_intensity": 8, "raman_active": false, "kinetic_energy": "O 94%", "motion": "stretches Pd–O and Sn–O"}, {"frequency_cm-1": 483, "symmetry": "Bu (⊥ b)", "relative_intensity": 75, "raman_active": false, "kinetic_energy": "O 86%", "motion": "stretches Sn–O and Pd–O"}, {"frequency_cm-1": 486, "symmetry": "Ag", "relative_intensity": null, "raman_active": true, "kinetic_energy": "O 89%", "motion": "stretches Sn–O"}, {"frequency_cm-1": 499, "symmetry": "Ag", "relative_intensity": null, "raman_active": true, "kinetic_energy": "O 87%", "motion": "stretches Pd–O"}, {"frequency_cm-1": 504, "symmetry": "Bg", "relative_intensity": null, "raman_active": true, "kinetic_energy": "O 95%", "motion": "stretches Pd–O"}, {"frequency_cm-1": 511, "symmetry": "Bu (⊥ b)", "relative_intensity": 27, "raman_active": false, "kinetic_energy": "O 88%", "motion": "stretches Pd–O"}, {"frequency_cm-1": 511, "symmetry": "Au (∥ b)", "relative_intensity": 100, "raman_active": false, "kinetic_energy": "O 78%, Pd 22%", "motion": "stretches Pd–O"}, {"frequency_cm-1": 520, "symmetry": "Bg", "relative_intensity": null, "raman_active": true, "kinetic_energy": "O 92%", "motion": "stretches Pd–O"}, {"frequency_cm-1": 525, "symmetry": "Ag", "relative_intensity": null, "raman_active": true, "kinetic_energy": "O 99%", "motion": "stretches Pd–O"}, {"frequency_cm-1": 527, "symmetry": "Ag", "relative_intensity": null, "raman_active": true, "kinetic_energy": "O 97%"}, {"frequency_cm-1": 540, "symmetry": "Au (∥ b)", "relative_intensity": 21, "raman_active": false, "kinetic_energy": "O 92%", "motion": "stretches Sn–O"}, {"frequency_cm-1": 552, "symmetry": "Bu (⊥ b)", "relative_intensity": 1, "raman_active": false, "kinetic_energy": "O 97%", "motion": "stretches Sn–O and Pd–O"}, {"frequency_cm-1": 567, "symmetry": "Ag", "relative_intensity": null, "raman_active": true, "kinetic_energy": "O 92%"}, {"frequency_cm-1": 578, "symmetry": "Bu (⊥ b)", "relative_intensity": 9, "raman_active": false, "kinetic_energy": "O 79%, Pd 20%", "motion": "stretches Pd–O"}, {"frequency_cm-1": 583, "symmetry": "Bu (⊥ b)", "relative_intensity": 7, "raman_active": false, "kinetic_energy": "O 83%, Pd 16%", "motion": "stretches Pd–O"}, {"frequency_cm-1": 590, "symmetry": "Ag", "relative_intensity": null, "raman_active": true, "kinetic_energy": "O 87%", "motion": "stretches Pd–O"}]}, "structure": {"cell": {"a": 12.236, "b": 3.11, "c": 5.572, "beta": 93.13}, "sites": [["Pd", "4i", 0.3326, 0, 0.6604], ["Sn", "2a", 0, 0, 0], ["O", "4i", 0.1678, 0, 0.1101], ["O", "4i", 0.1716, 0, 0.5725], ["O", "4i", 0.4937, 0, 0.7544]], "relaxed_in": "r²SCAN+rVV10", "starting_structure": "a calculated one from the Alexandria database"}, "ground_state": {"method": "r²SCAN+rVV10", "program": "dft", "energy_above_hull_meV_per_atom": 102, "magnetic_order": "none"}, "notes_on_the_results": {"notes": ["The Born charges, as means over directions and each element's atoms, are 3.10 for Pd, 4.39 for Sn and −1.76 for O. A line's dipole needn't follow from the mean Born charges, since their principal values run from 0.88 to 4.97 for Pd, from 2.26 to 6.63 for Sn and from −3.21 to −0.51 for O."]}, "run_times": {"this_property": ["r²SCAN+rVV10 finite-difference Γ-point phonons with their ground state (9 atoms, 150 k-points): 56 s on 16 vCPUs (Intel Xeon).", "r²SCAN DFPT permittivity and Born charges with their ground state (9 atoms, 150 k-points, further k-points of its own for the field's response): 21 s on 16 vCPUs (Intel Xeon).", "Together these used 21 vCPU-minutes."]}}